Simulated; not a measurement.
{"formula": "KTl2USe4", "space_group": "P2/m", "property": "relaxed structure and formation energy", "method": {"name": "r²SCAN+rVV10", "program": "dft", "known_error": "On compounds of Pa to Cm in our tests, with or without rVV10, it missed over 50 measured formation enthalpies by 0.07 to 0.08 eV per atom and 147 volumes by 2.2% on average. Its competing phases and elements may have used any of our builds. Put on one zero, their energies agreed within 0.13 meV per atom in nine of ten, but about one magnetic run in fifty ended in another state."}, "notes": ["A learned potential took the relaxation's first steps, and DFT finished it. No distortion of lower symmetry was looked for, except any that an order of spins or orbitals brings, so the crystal may be unstable against one.", "The values with spin–orbit coupling rest on a further run, with no atom moved and the spins started along c. All the others leave it out. With Pa to Cm we haven't tested the coupling's effect on the formation energy against measurement, and it can differ much between functionals and between programs.", "The hull is built from a list of measured and predicted phases of these elements, in the same method. Most of those were relaxed by a learned potential and then loosely by DFT, which in a few left the potential's cell as it was.", "In our tests the cohesive energies of Th to Cm missed by up to 1 eV per atom.", "Without spin–orbit coupling, which lowers free atoms of Tl, Pb, Bi and Po, the cohesive energy is too high.", "A label such as Tl1 counts that element's sites, in the structure's order.", "The formation energy is relative to bcc K, hcp Tl, α-U and trigonal Se.", "Our list of phases has no other structure of this formula, so none was compared.", "A partly filled 5f shell has several states in r²SCAN, and a calculation can end in one that is up to 0.1 eV per atom above the lowest, with another gap and another ranking of the magnetic orders.", "The moments on uranium are the spins alone, without the orbital moment, which opposes the spin and is usually as large or larger. The real moments on uranium, and their order, may be quite different, or they may vanish.", "Uranium has no stable isotope, so this crystal is radioactive.", "Its gap is called direct or indirect in the zone of the magnetic cell, which is twice as large as the crystal's primitive cell and folds its bands. r²SCAN puts the filled 5f levels of uranium too high and the empty ones too low, so the real gap may be much wider than r²SCAN's.", "Its two gaps alone don't show whether spin–orbit coupling has inverted the bands.", "With spin–orbit coupling a gap in r²SCAN+rVV10 is usually too narrow, unless the bands are inverted, so it needn't be nearer the real one than the gap without.", "r²SCAN+rVV10 can choose the wrong magnetic order, or give one to a crystal that really has none."], "values": {"formation_energy_eV_per_atom": -1.045, "energy_above_hull_meV_per_atom": 45, "cohesive_energy_eV_per_atom": 3.85, "band_gap_eV": 0.46, "gap_is_direct": false, "least_direct_gap_eV": 0.61, "density_g_per_cm3": 6.79, "volume_Å3_per_atom": 30.62, "magnetic_order": "antiferromagnetic", "kind_of_order_is_decided_in_this_method": true, "net_moment_μB_per_formula_unit": 0.0, "formation_energy_with_spin_orbit_eV_per_atom": -1.02, "band_gap_with_spin_orbit_eV": 0.28, "dimensions_of_bonding": 3, "is_polar": false, "nearest_neighbours_Å": {"U–Se": 2.67, "Tl–Se": 3.15, "K–Se": 3.17}, "neighbours": {"K": "6 Se (2 at 3.17 and 4 at 3.18 Å) [KSe₆ octahedron, angles 77 to 103°]", "Tl1": "6 Se (4 at 3.43 and 2 at 3.60 Å) [TlSe₆ octahedron, angles 77 to 103°]", "Tl2": "6 Se at 3.15 Å [TlSe₆ octahedron, angles 75 to 105°]", "U": "6 Se (2 at 2.67 and 4 at 2.85 Å) [USe₆ octahedron, angles 83 to 97°]", "Se1": "2 U at 2.85 Å (97° apart), 3 Tl (1 at 3.15 and 2 at 3.43 Å) and 1 K at 3.17 Å", "Se2": "1 U at 2.67 Å, 3 Tl (2 at 3.15 and 1 at 3.60 Å) and 2 K at 3.18 Å"}, "lowest_mixture_of_other_formulas": [{"formula": "Tl4USe4", "space_group": "C2/m", "share_of_atoms": 0.482, "formation_energy_eV_per_atom": -0.854, "structure_is_from": "Alexandria"}, {"formula": "K2USe3", "space_group": "C2/m", "share_of_atoms": 0.214, "formation_energy_eV_per_atom": -1.606, "structure_is_by_analogy": true}, {"formula": "KU2Se6", "space_group": "Immm", "share_of_atoms": 0.161, "formation_energy_eV_per_atom": -1.362, "structure_is_from": "the Materials Project"}, {"formula": "KTlSe2", "space_group": "I4/mcm", "share_of_atoms": 0.143, "formation_energy_eV_per_atom": -0.808, "structure_is_from": "the Materials Project"}], "energy_above_that_mixture_meV_per_atom": 45}, "structure": {"cell": {"a": 7.682, "b": 4.265, "c": 7.85, "beta": 107.77}, "sites": [["K", "1a", 0, 0, 0], ["Tl", "1f", 0, 0.5, 0.5], ["Tl", "1g", 0.5, 0, 0.5], ["U", "1e", 0.5, 0.5, 0], ["Se", "2m", 0.2942, 0, 0.7914], ["Se", "2n", 0.2903, 0.5, 0.2163]], "relaxed_in": "r²SCAN+rVV10", "before_relaxation": {"source": "a calculated one from the Alexandria database", "space_group": "P2/m", "cell": {"a": 7.855, "b": 4.289, "c": 7.963, "beta": 108.05}, "sites": [["K", "1a", 0, 0, 0], ["Tl", "1f", 0, 0.5, 0.5], ["Tl", "1g", 0.5, 0, 0.5], ["U", "1e", 0.5, 0.5, 0], ["Se", "2m", 0.2971, 0, 0.794], ["Se", "2n", 0.2943, 0.5, 0.2122]]}}, "notes_on_the_results": {"notes": ["Through its 6 Se, Tl1 shares edges with 6 Tl and 2 U, and corners with 6 U. Through its 6 Se, Tl2 shares edges with 6 Tl and 4 U. Through its 6 Se, U shares edges with 6 Tl and 2 U, and corners with 6 Tl. That count leaves out K."]}, "run_times": {"relaxation_and_ground_state": ["The learned potential PET-OMat, first guess at the structure, which DFT may not use (8 atoms): 9 s on 4 vCPUs (AMD EPYC).", "r²SCAN+rVV10 single point (8 atoms, 36 k-points, spin-polarised): 71 s on 4 vCPUs (Intel Xeon).", "r²SCAN+rVV10 single point, 7 runs (spin-polarised, light settings): from 19 s to 68 s (both of those: 16 atoms, 100 k-points) on 16 vCPUs, summing to 3.5 min.", "r²SCAN+rVV10 relaxation, 5 runs (spin-polarised): from 81 s (8 atoms, 150 k-points, 4 steps) to 5.1 min (16 atoms, 192 k-points, 4 steps) on 16 vCPUs (Intel Xeon), summing to 16 min.", "r²SCAN+rVV10 single point, 8 runs (light settings): from 8 s to 34 s (both of those: 16 atoms, 105 k-points, spin-polarised) on 16 vCPUs, summing to 2.4 min.", "r²SCAN+rVV10 single point with band energies, 3 runs (16 atoms, spin-polarised): from 9 s (30 k-points, bands at 12 k-points) to 89 s (192 k-points, bands at 48 k-points) on 16 vCPUs, summing to 2.3 min.", "r²SCAN+rVV10+SOC single point with band energies, 2 runs (16 atoms, 30 k-points): 24 s (bands at 12 k-points) and 96 s (with a search for the band edges over many further k-points) on 16 vCPUs.", "Together these used 7.1 vCPU-hours."]}}